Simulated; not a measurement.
{"formula": "Gd2O3", "space_group": "Ia-3", "property": "thermal expansion", "method": {"name": "the quasi-harmonic approximation to first order (Grüneisen's relation), by finite displacements in r²SCAN", "program": "The DFT code for the forces and stresses, with our own scripts for the phonons and their sums", "known_error": "In our test of r²SCAN on 31 insulators without moments, mostly simple and all bonded in three dimensions, the mean coefficient near 300 K was typically 9% from the measured one, and nine in ten were within 20%."}, "notes": ["The phonons are frozen waves at 2 special wavevectors, in supercells of up to 80 atoms, with the crystal pulled and pushed by up to 0.8%.", "The modes and the stiffness are kept as at 0 K, so above 300 K a real crystal's coefficient usually rises further than these do.", "The full quasi-harmonic approximation, which lets the crystal soften as it swells and here, as a simplification, takes each frequency as a straight line in the strain, tends to overshoot in insulators.", "The listed modes are at the volume of 0 K, and their Grüneisen parameters are for pressure from all sides. A single mode's is less sure than a group's, above all at a low frequency.", "Left out are defects, melting and other changes of phase, and any anharmonicity beyond the modes' shift with strain.", "The spins are held in their order of 0 K at every temperature, so the change of volume as that order is lost, as in Invar, is left out too, as is their heat capacity.", "A mean coefficient is over the directions, and at one temperature unless a range is named. The bulk moduli are Reuss's bound. Those at 0 and 300 K are the static lattice's at those temperatures' volumes, so they have only the softening that comes from swelling. The modes are grouped by frequency, and their Grüneisen parameters are weighted by heat capacity. Those, the thermal pressures and any compliances are at the volume of 0 K with zero-point motion, and the mean coefficient is the thermal pressure over three times the modulus there.", "The remaining notes are on the crystal's structure and ground state.", "The gap in r²SCAN is typically 20 to 30% too narrow, by our tests.", "r²SCAN can choose the wrong magnetic order, or give one to a crystal that really has none."], "caution": "The crystal's structure or ground state is in some doubt; see the notes after the results.", "structure": {"cell": {"a": 10.801}, "sites": [["Gd", "8a", 0, 0, 0], ["Gd", "24d", 0.2813, 0, 0.25], ["O", "48e", 0.0993, 0.1408, 0.6292]], "relaxed_in": "r²SCAN", "starting_structure": "a measured one from the Crystallography Open Database"}, "values": {"mean_linear_expansion_at_300_K_1e-6_per_K": 6.7, "mean_linear_expansion_by_temperature_1e-6_per_K": {"100 K": 2.6, "200 K": 5.4, "300 K": 6.7, "400 K": 7.3, "500 K": 7.6, "700 K": 7.9, "1000 K": 8.1, "1300 K": 8.1}, "mean_linear_expansion_from_300_to_1000_K_1e-6_per_K": 7.7, "fully_quasi_harmonic_expansion_at_300_K_1e-6_per_K": 6.9, "mean_gruneisen_parameter_at_300_K": 1.28, "mean_frequency_by_third_of_the_modes_cm-1": {"lowest": 118, "middle": null, "highest": 453}, "gruneisen_parameter_by_third_of_the_modes": {"lowest": 0.9, "middle": 1.6, "highest": 1.4}, "part_of_mean_expansion_by_third_of_the_modes_1e-6_per_K": {"lowest": 1.8, "middle": 2.9, "highest": 2.1}, "thermal_pressure_at_300_K_MPa_per_K": 2.8, "zero_point_swelling_percent_of_volume": 0.55, "volume_at_300_K_Å3_per_atom": 15.89, "density_at_300_K_g_per_cm3": 7.58, "static_bulk_modulus_GPa": 142, "bulk_modulus_at_0_K_GPa": 139, "bulk_modulus_at_300_K_GPa": 137, "heat_capacity_at_constant_pressure_at_300_K_J_per_K_mol_atoms": 21.0, "specific_heat_at_300_K_J_per_g_K": 0.29, "calculated_wavevectors": [{"at": "N", "percent_of_zone": 50.0, "modes_as_cm-1_and_gruneisen_parameter": [[52, -0.7], [52, -0.7], [64, 0.6], [64, 0.6], [77, -0.1], [77, -0.1], [89, 0.3], [89, 0.3], [90, 0.1], [90, 0.1], [96, 0.6], [96, 0.6], [101, 0.6], [101, 0.6], [103, 0.9], [103, 0.9], [114, 1.0], [114, 1.0], [115, 1.3], [115, 1.3], [117, 1.2], [117, 1.2], [121, 1.0], [121, 1.0], [125, 1.2], [125, 1.2], [128, 1.2], [128, 1.2], [138, 1.1], [138, 1.1], [143, 1.1], [143, 1.1], [155, 1.6], [155, 1.6], [166, 1.6], [166, 1.6], [171, 1.47], [171, 1.47], [185, 1.62], [185, 1.62], [189, 1.44], [189, 1.44], [197, 1.25], [197, 1.25], [198, 1.34], [198, 1.34], [203, 1.39], [203, 1.39], [259, 1.63], [259, 1.63], [270, 1.49], [270, 1.49], [275, 1.89], [275, 1.89], [278, 1.7], [278, 1.7], [282, 1.84], [282, 1.84], [293, 1.95], [293, 1.95], [296, 1.9], [296, 1.9], [300, 1.86], [300, 1.86], [309, 1.51], [309, 1.51], [317, 1.81], [317, 1.81], [320, 1.67], [320, 1.67], [329, 1.42], [329, 1.42], [332, 1.63], [332, 1.63], [345, 1.82], [345, 1.82], [348, 1.6], [348, 1.6], [350, 1.32], [350, 1.32], [358, 1.68], [358, 1.68], [362, 0.98], [362, 0.98], [365, 1.62], [365, 1.62], [373, 1.53], [373, 1.53], [376, 1.82], [376, 1.82], [380, 1.09], [380, 1.09], [405, 1.37], [405, 1.37], [418, 1.69], [418, 1.69], [425, 1.79], [425, 1.79], [428, 1.77], [428, 1.77], [437, 1.71], [437, 1.71], [439, 1.68], [439, 1.68], [497, 1.02], [497, 1.02], [508, 1.06], [508, 1.06], [524, 1.22], [524, 1.22], [536, 1.24], [536, 1.24], [545, 1.29], [545, 1.29], [551, 1.3], [551, 1.3], [566, 1.34], [566, 1.34], [573, 1.36], [573, 1.36]]}, {"at": "N", "percent_of_zone": 50.0, "modes_as_cm-1_and_gruneisen_parameter": [[52, -0.7], [52, -0.7], [64, 0.6], [64, 0.6], [77, -0.1], [77, -0.1], [89, 0.3], [89, 0.3], [90, 0.1], [90, 0.1], [96, 0.6], [96, 0.6], [101, 0.6], [101, 0.6], [103, 0.9], [103, 0.9], [114, 1.0], [114, 1.0], [115, 1.3], [115, 1.3], [117, 1.2], [117, 1.2], [121, 1.0], [121, 1.0], [125, 1.1], [125, 1.1], [128, 1.2], [128, 1.2], [138, 1.1], [138, 1.1], [143, 1.1], [143, 1.1], [156, 1.6], [156, 1.6], [166, 1.6], [166, 1.6], [171, 1.47], [171, 1.47], [185, 1.62], [185, 1.62], [189, 1.44], [189, 1.44], [197, 1.25], [197, 1.25], [199, 1.34], [199, 1.34], [203, 1.39], [203, 1.39], [259, 1.63], [259, 1.63], [270, 1.49], [270, 1.49], [275, 1.89], [275, 1.89], [278, 1.7], [278, 1.7], [282, 1.84], [282, 1.84], [293, 1.95], [293, 1.95], [296, 1.9], [296, 1.9], [300, 1.86], [300, 1.86], [309, 1.5], [309, 1.5], [317, 1.81], [317, 1.81], [320, 1.67], [320, 1.67], [329, 1.42], [329, 1.42], [332, 1.62], [332, 1.62], [345, 1.82], [345, 1.82], [348, 1.61], [348, 1.61], [349, 1.32], [349, 1.32], [358, 1.68], [358, 1.68], [362, 0.98], [362, 0.98], [365, 1.62], [365, 1.62], [373, 1.53], [373, 1.53], [376, 1.83], [376, 1.83], [380, 1.09], [380, 1.09], [405, 1.37], [405, 1.37], [418, 1.69], [418, 1.69], [425, 1.78], [425, 1.78], [428, 1.78], [428, 1.78], [437, 1.71], [437, 1.71], [438, 1.68], [438, 1.68], [496, 1.02], [496, 1.02], [508, 1.06], [508, 1.06], [524, 1.22], [524, 1.22], [536, 1.24], [536, 1.24], [545, 1.29], [545, 1.29], [551, 1.3], [551, 1.3], [566, 1.34], [566, 1.34], [573, 1.36], [573, 1.36]]}]}, "measured": ["The measured bulk modulus is 134 GPa, from the measured equation of state (quoted by Ibáñez et al., Inorganic Chemistry, 2020).", "The measured heat capacity is 21.1 J/(K·mol of atoms), at 298.15 K, from low-temperature heat-capacity measurements (assessed by Konings et al., Journal of Physical and Chemical Reference Data, 2014).", "A measured heat capacity also includes any share of the spins.", "Measured: bulk modulus 188 GPa (cubic C-type, pressure derivative fixed at 4).", "Measured: bulk modulus 118 GPa (C-type cubic, Birch-Murnaghan fit with B0' = 13.9, high-pressure XRD).", "Measured: bulk modulus 125 GPa (powder, equation of state).", "Measured: density 7.41 g/cm³ (288 to 298 K).", "Measured: density 7.407 g/cm³ (291 K, pycnometry).", "Measured: density 7.61 g/cm³.", "Measured: heat capacity 106.7 J/(mol K), or 21.34 J/(K·mol of atoms) (298.15 K).", "Measured: heat capacity 106.7 J/(mol K) (298.15 K).", "Measured: linear thermal expansion coefficient 10.5 10⁻⁶/K (293 to 1273 K).", "Measured: volume 15.70 Å³/atom (diffraction).", "Measured: volume 15.80 Å³/atom (293 K, diffraction)."], "ground_state": {"method": "r²SCAN", "program": "dft", "energy_above_hull_meV_per_atom": 0, "magnetic_order": "ferrimagnetic", "kind_of_order_is_decided_in_this_method": false}, "notes_on_the_results": {"notes": ["As a check, a set that samples the zone more coarsely (one special wavevector, in a supercell of 80 atoms) gives a mean coefficient of 6.7 × 10⁻⁶/K and a mean Grüneisen parameter of 1.27. Both sets were chosen by the learned potential PET-OMat, which gives 8.4 × 10⁻⁶/K for the mean coefficient, on a structure that the potential relaxed and DFT didn't.", "The middle third of the modes may lie on both sides of a gap in the spectrum, and so has no mean frequency.", "In the coarser set of wavevectors, the Grüneisen parameters of the groups of modes differ by up to 0.09, and their mean frequencies by up to 1%.", "Modes with a negative Grüneisen parameter cancel 1% of what the rest adds to the mean coefficient. In the coarser set that share is 2%.", "In DFT the crystal has no imaginary mode at the wavevectors that were calculated for these numbers, near the volume that zero-point motion gives it. It is stable throughout the zone in the learned potential PET-OMat, on a structure that the potential relaxed and DFT didn't.", "A wavevector is listed more than once where its magnetic state makes waves of that name unlike.", "A separate calculation of its harmonic spectrum, by frozen waves, found no imaginary mode at its own wavevectors.", "The remaining notes are on the crystal's structure and ground state.", "The magnetic order is undecided, since the lowest states are too close to rank with confidence. Its opposed Gd moments are equal, as in an antiferromagnet, and it counts as ferrimagnetic only because no symmetry relates their sites."]}, "run_times": {"this_property": ["The learned potential PET-OMat, relaxation, and quasi-harmonic phonons in supercells (40-atom unit cell): 92 s on 16 vCPUs (Intel Xeon).", "r²SCAN single point, 190 runs (spin-polarised): from 22 s (40 atoms, 32 k-points) to 3.2 min (80 atoms, 12 k-points) on 16 vCPUs (AMD EPYC), summing to 6.7 h.", "Together these used 107 vCPU-hours."]}}